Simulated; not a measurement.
{"material": "amorphous Sc₀.₇Be₀.₃O₀.₈₂N₀.₃₅ on GaN", "family": "amorphous insulators on GaN and silicon carbide", "design": {"channel": "GaN", "host": "Sc", "guest": "Be", "share": 0.3, "nitrogen": 0.3}, "what": "one periodic stack of amorphous Sc₀.₇Be₀.₃O₀.₈₂N₀.₃₅ and GaN(0001), with two interfaces", "formula": "Be18Ga120Sc41H18N143O54", "method": "Quenched from the melt with the learned potential PET-MAD, and partly relaxed in r²SCAN with the channel's inner planes held. The barriers use this stack's line-up, HSE06 edges for the channel, and dielectric-dependent PBE0 edges for the vibrating glass. The channel is two mirrored halves, whose backs are capped with hydrogen and face each other across a gap.", "check_against_measurements": {"summary": "Barriers for holes were compared with 18 photoemission values from three groups, mostly of simple oxides on GaN. A change of insulator within one group's values was 0.63 eV off, against 1.03 eV for predicting no change, but among the metal oxides alone it was hardly better than predicting no change. Barriers for electrons failed the same check (1.6 eV off, no better than no change), and oxynitrides, the interface's own dipole and the other properties are unchecked.", "properties": {"barrier for holes": {"bar": "missed, with an error in a change of 0.63 eV, where 0.5 was allowed and predicting no change gives 1.03", "least_change_taken_as_resolved": "0.65 eV"}}, "failed": {"barrier for electrons": "an error in a change of 1.63 eV, against a bar of 0.50 and 1.60 for predicting no change"}}, "known_limit": "Against 12 measured cases on GaN and SiC, ten of this method's conduction edges were within about 0.8 eV, as often high as low. MgO's was about 3 eV too low, and that of an oxide of Al and Ti 1.5 eV too high. So a change in the barrier for electrons between insulators was no better than predicting none.", "caveats": ["By our own rule, a cell is partly crystallised if its cations' strongest Bragg peak is over half a perfect crystal's. Glassy ones have 0.15 to 0.4 of it, and some lie between.", "The hybrid's gaps of these glasses can miss those of real films by about 2 eV either way. Silica's is 9.9 eV against a measured 8.9 (Afanas'ev and Stesmans, 2000), and MgO's barriers on GaN are 2.3 eV for holes and 0.1 for electrons, against a measured 1.2 and 2.8 (Supardan and colleagues, 2019)."], "quench_ps": 13.8, "partly_crystallised": false, "strongest_bragg_peak_of_the_cations": 0.331, "barriers_ev": {"electrons": 0.948, "holes": 0.268}, "r2scan_gap_at_one_k_point_ev": 2.246, "largest_force_left_ev_angstrom": 0.057, "structure_from_learned_potential": {"lattice_angstrom": [[9.567, 5.524, 0.0], [-9.567, 5.524, 0.0], [0.0, 0.0, 45.796]], "sites_fractional": [["Ga", 0.0047, 0.5033, 0.6139], ["Ga", 0.1653, 0.8294, 0.6088], ["Ga", 0.9994, 0.9987, 0.6145], ["Ga", 0.1729, 0.3348, 0.6137], ["Ga", 0.3431, 0.6702, 0.6147], ["Ga", 0.3393, 0.1714, 0.613], ["Ga", 0.5084, 0.4982, 0.6143], ["Ga", 0.6691, 0.8343, 0.6124], ["Ga", 0.5006, 0.9956, 0.612], ["Ga", 0.6699, 0.3301, 0.6116], ["Ga", 0.837, 0.6685, 0.6112], ["Ga", 0.8346, 0.1658, 0.6119], ["N", 0.1715, 0.663, 0.5985], ["N", 0.3345, 0.0, 0.5985], ["N", 0.1671, 0.1652, 0.5998], ["N", 0.3406, 0.5006, 0.5996], ["N", 0.5039, 0.8331, 0.5976], ["N", 0.5063, 0.3336, 0.5977], ["N", 0.6702, 0.6682, 0.5987], ["N", 0.836, 0.0011, 0.5985], ["N", 0.6683, 0.1647, 0.5978], ["N", 0.837, 0.499, 0.5993], ["N", 0.0001, 0.8353, 0.5977], ["N", 0.0034, 0.3351, 0.6005], ["Ga", 0.1678, 0.6653, 0.5559], ["Ga", 0.3342, 0.001, 0.5558], ["Ga", 0.1664, 0.1662, 0.5567], ["Ga", 0.3347, 0.5004, 0.5569], ["Ga", 0.5002, 0.8329, 0.5557], ["Ga", 0.5006, 0.3337, 0.5557], ["Ga", 0.6663, 0.6666, 0.5561], ["Ga", 0.8336, 0.9998, 0.5561], ["Ga", 0.6665, 0.1661, 0.5556], ["Ga", 0.8339, 0.4996, 0.5561], ["Ga", 0.9995, 0.8343, 0.5554], ["Ga", 0.0008, 0.3337, 0.5566], ["N", 0.0, 0.5, 0.542], ["N", 0.1667, 0.8333, 0.542], ["N", 0.0, 0.0, 0.542], ["N", 0.1667, 0.3333, 0.542], ["N", 0.3333, 0.6667, 0.542], ["N", 0.3333, 0.1667, 0.542], ["N", 0.5, 0.5, 0.542], ["N", 0.6667, 0.8333, 0.542], ["N", 0.5, 0.0, 0.542], ["N", 0.6667, 0.3333, 0.542], ["N", 0.8333, 0.6667, 0.542], ["N", 0.8333, 0.1667, 0.542], ["Ga", 0.0, 0.5, 0.4992], ["Ga", 0.1667, 0.8333, 0.4992], ["Ga", 0.0, 0.0, 0.4992], ["Ga", 0.1667, 0.3333, 0.4992], ["Ga", 0.3333, 0.6667, 0.4992], ["Ga", 0.3333, 0.1667, 0.4992], ["Ga", 0.5, 0.5, 0.4992], ["Ga", 0.6667, 0.8333, 0.4992], ["Ga", 0.5, 0.0, 0.4992], ["Ga", 0.6667, 0.3333, 0.4992], ["Ga", 0.8333, 0.6667, 0.4992], ["Ga", 0.8333, 0.1667, 0.4992], ["N", 0.1667, 0.6667, 0.4853], ["N", 0.3333, 1.0, 0.4853], ["N", 0.1667, 0.1667, 0.4853], ["N", 0.3333, 0.5, 0.4853], ["N", 0.5, 0.8333, 0.4853], ["N", 0.5, 0.3333, 0.4853], ["N", 0.6667, 0.6667, 0.4853], ["N", 0.8333, 1.0, 0.4853], ["N", 0.6667, 0.1667, 0.4853], ["N", 0.8333, 0.5, 0.4853], ["N", 0.0, 0.8333, 0.4853], ["N", 1.0, 0.3333, 0.4853], ["Ga", 0.1667, 0.6667, 0.4425], ["Ga", 0.3333, 1.0, 0.4425], ["Ga", 0.1667, 0.1667, 0.4425], ["Ga", 0.3333, 0.5, 0.4425], ["Ga", 0.5, 0.8333, 0.4425], ["Ga", 0.5, 0.3333, 0.4425], ["Ga", 0.6667, 0.6667, 0.4425], ["Ga", 0.8333, 1.0, 0.4425], ["Ga", 0.6667, 0.1667, 0.4425], ["Ga", 0.8333, 0.5, 0.4425], ["Ga", 0.0, 0.8333, 0.4425], ["Ga", 1.0, 0.3333, 0.4425], ["N", 0.0, 0.5, 0.4286], ["N", 0.1667, 0.8333, 0.4286], ["N", 0.0, 0.0, 0.4286], ["N", 0.1667, 0.3333, 0.4286], ["N", 0.3333, 0.6667, 0.4286], ["N", 0.3333, 0.1667, 0.4286], ["N", 0.5, 0.5, 0.4286], ["N", 0.6667, 0.8333, 0.4286], ["N", 0.5, 0.0, 0.4286], ["N", 0.6667, 0.3333, 0.4286], ["N", 0.8333, 0.6667, 0.4286], ["N", 0.8333, 0.1667, 0.4286], ["Ga", 0.0, 0.5, 0.3858], ["Ga", 0.1667, 0.8333, 0.3858], ["Ga", 0.0, 0.0, 0.3858], ["Ga", 0.1667, 0.3333, 0.3858], ["Ga", 0.3333, 0.6667, 0.3858], ["Ga", 0.3333, 0.1667, 0.3858], ["Ga", 0.5, 0.5, 0.3858], ["Ga", 0.6667, 0.8333, 0.3858], ["Ga", 0.5, 0.0, 0.3858], ["Ga", 0.6667, 0.3333, 0.3858], ["Ga", 0.8333, 0.6667, 0.3858], ["Ga", 0.8333, 0.1667, 0.3858], ["N", 0.1667, 0.6667, 0.3718], ["N", 0.3333, 1.0, 0.3718], ["N", 0.1667, 0.1667, 0.3718], ["N", 0.3333, 0.5, 0.3718], ["N", 0.5, 0.8333, 0.3718], ["N", 0.5, 0.3333, 0.3718], ["N", 0.6667, 0.6667, 0.3718], ["N", 0.8333, 1.0, 0.3718], ["N", 0.6667, 0.1667, 0.3718], ["N", 0.8333, 0.5, 0.3718], ["N", 0.0, 0.8333, 0.3718], ["N", 1.0, 0.3333, 0.3718], ["H", 0.3333, 1.0, 0.3496], ["H", 0.1667, 0.1667, 0.3496], ["H", 0.3333, 0.5, 0.3496], ["H", 0.5, 0.8333, 0.3496], ["H", 0.6667, 0.6667, 0.3496], ["H", 0.6667, 0.1667, 0.3496], ["H", 0.8333, 0.5, 0.3496], ["H", 0.0, 0.8333, 0.3496], ["H", 1.0, 0.3333, 0.3496], ["Ga", 0.0032, 0.5032, 0.0021], ["Ga", 0.1674, 0.8359, 0.9998], ["Ga", 0.9971, 0.003, 0.0011], ["Ga", 0.1638, 0.332, 0.9982], ["Ga", 0.3354, 0.6708, 0.9999], ["Ga", 0.3376, 0.174, 0.0001], ["Ga", 0.499, 0.5028, 0.0012], ["Ga", 0.669, 0.8362, 0.9979], ["Ga", 0.5022, 0.0027, 0.001], ["Ga", 0.6661, 0.3356, 0.0033], ["Ga", 0.8313, 0.6641, 0.0007], ["Ga", 0.8333, 0.1674, 0.9986], ["N", 0.1697, 0.672, 0.0141], ["N", 0.3347, 0.0033, 0.0134], ["N", 0.1671, 0.1674, 0.0142], ["N", 0.3311, 0.5017, 0.0137], ["N", 0.5016, 0.8359, 0.0137], ["N", 0.5008, 0.3383, 0.0155], ["N", 0.6662, 0.669, 0.0138], ["N", 0.8317, 0.0018, 0.0145], ["N", 0.6671, 0.1679, 0.0146], ["N", 0.8353, 0.5019, 0.0151], ["N", 0.999, 0.8337, 0.0132], ["N", 0.9994, 0.3328, 0.014], ["Ga", 0.1677, 0.6677, 0.0569], ["Ga", 0.3338, 0.0006, 0.0565], ["Ga", 0.1668, 0.1672, 0.0566], ["Ga", 0.3325, 0.4999, 0.0564], ["Ga", 0.5007, 0.8335, 0.0565], ["Ga", 0.4996, 0.3339, 0.0576], ["Ga", 0.6665, 0.6674, 0.0566], ["Ga", 0.8327, 0.0002, 0.0567], ["Ga", 0.6674, 0.1663, 0.057], ["Ga", 0.8339, 0.5006, 0.0575], ["Ga", 0.0001, 0.8335, 0.0565], ["Ga", 1.0, 0.3323, 0.0565], ["N", 0.0, 0.5, 0.0707], ["N", 0.1667, 0.8333, 0.0707], ["N", 0.0, 0.0, 0.0707], ["N", 0.1667, 0.3333, 0.0707], ["N", 0.3333, 0.6667, 0.0707], ["N", 0.3333, 0.1667, 0.0707], ["N", 0.5, 0.5, 0.0707], ["N", 0.6667, 0.8333, 0.0707], ["N", 0.5, 0.0, 0.0707], ["N", 0.6667, 0.3333, 0.0707], ["N", 0.8333, 0.6667, 0.0707], ["N", 0.8333, 0.1667, 0.0707], ["Ga", 0.0, 0.5, 0.1134], ["Ga", 0.1667, 0.8333, 0.1134], ["Ga", 0.0, 0.0, 0.1134], ["Ga", 0.1667, 0.3333, 0.1134], ["Ga", 0.3333, 0.6667, 0.1134], ["Ga", 0.3333, 0.1667, 0.1134], ["Ga", 0.5, 0.5, 0.1134], ["Ga", 0.6667, 0.8333, 0.1134], ["Ga", 0.5, 0.0, 0.1134], ["Ga", 0.6667, 0.3333, 0.1134], ["Ga", 0.8333, 0.6667, 0.1134], ["Ga", 0.8333, 0.1667, 0.1134], ["N", 0.1667, 0.6667, 0.1274], ["N", 0.3333, 1.0, 0.1274], ["N", 0.1667, 0.1667, 0.1274], ["N", 0.3333, 0.5, 0.1274], ["N", 0.5, 0.8333, 0.1274], ["N", 0.5, 0.3333, 0.1274], ["N", 0.6667, 0.6667, 0.1274], ["N", 0.8333, 1.0, 0.1274], ["N", 0.6667, 0.1667, 0.1274], ["N", 0.8333, 0.5, 0.1274], ["N", 0.0, 0.8333, 0.1274], ["N", 1.0, 0.3333, 0.1274], ["Ga", 0.1667, 0.6667, 0.1701], ["Ga", 0.3333, 1.0, 0.1701], ["Ga", 0.1667, 0.1667, 0.1701], ["Ga", 0.3333, 0.5, 0.1701], ["Ga", 0.5, 0.8333, 0.1701], ["Ga", 0.5, 0.3333, 0.1701], ["Ga", 0.6667, 0.6667, 0.1701], ["Ga", 0.8333, 1.0, 0.1701], ["Ga", 0.6667, 0.1667, 0.1701], ["Ga", 0.8333, 0.5, 0.1701], ["Ga", 0.0, 0.8333, 0.1701], ["Ga", 1.0, 0.3333, 0.1701], ["N", 0.0, 0.5, 0.1841], ["N", 0.1667, 0.8333, 0.1841], ["N", 0.0, 0.0, 0.1841], ["N", 0.1667, 0.3333, 0.1841], ["N", 0.3333, 0.6667, 0.1841], ["N", 0.3333, 0.1667, 0.1841], ["N", 0.5, 0.5, 0.1841], ["N", 0.6667, 0.8333, 0.1841], ["N", 0.5, 0.0, 0.1841], ["N", 0.6667, 0.3333, 0.1841], ["N", 0.8333, 0.6667, 0.1841], ["N", 0.8333, 0.1667, 0.1841], ["Ga", 0.0, 0.5, 0.2268], ["Ga", 0.1667, 0.8333, 0.2268], ["Ga", 0.0, 0.0, 0.2268], ["Ga", 0.1667, 0.3333, 0.2268], ["Ga", 0.3333, 0.6667, 0.2268], ["Ga", 0.3333, 0.1667, 0.2268], ["Ga", 0.5, 0.5, 0.2268], ["Ga", 0.6667, 0.8333, 0.2268], ["Ga", 0.5, 0.0, 0.2268], ["Ga", 0.6667, 0.3333, 0.2268], ["Ga", 0.8333, 0.6667, 0.2268], ["Ga", 0.8333, 0.1667, 0.2268], ["N", 0.1667, 0.6667, 0.2408], ["N", 0.3333, 1.0, 0.2408], ["N", 0.1667, 0.1667, 0.2408], ["N", 0.3333, 0.5, 0.2408], ["N", 0.5, 0.8333, 0.2408], ["N", 0.5, 0.3333, 0.2408], ["N", 0.6667, 0.6667, 0.2408], ["N", 0.8333, 1.0, 0.2408], ["N", 0.6667, 0.1667, 0.2408], ["N", 0.8333, 0.5, 0.2408], ["N", 0.0, 0.8333, 0.2408], ["N", 1.0, 0.3333, 0.2408], ["H", 0.3333, 1.0, 0.2631], ["H", 0.1667, 0.1667, 0.2631], ["H", 0.3333, 0.5, 0.2631], ["H", 0.5, 0.8333, 0.2631], ["H", 0.6667, 0.6667, 0.2631], ["H", 0.6667, 0.1667, 0.2631], ["H", 0.8333, 0.5, 0.2631], ["H", 0.0, 0.8333, 0.2631], ["H", 1.0, 0.3333, 0.2631], ["O", 0.6648, 0.3399, 0.9627], ["Sc", 0.8448, 0.3513, 0.9427], ["O", 0.7493, 0.6377, 0.7616], ["Sc", 0.4988, 0.2383, 0.8667], ["Sc", 0.0878, 0.6383, 0.7803], ["O", 0.0248, 0.8475, 0.9164], ["O", 0.2881, 0.7057, 0.7903], ["O", 0.3549, 0.5032, 0.6986], ["N", 0.4823, 0.8222, 0.9047], ["N", 0.3176, 0.5256, 0.9042], ["Sc", 0.9969, 0.1822, 0.9317], ["Be", 0.7044, 0.5851, 0.6664], ["O", 0.8544, 0.6643, 0.6524], ["O", 0.3429, 0.978, 0.7079], ["Sc", 0.4047, 0.722, 0.8272], ["Sc", 0.8792, 0.8424, 0.7639], ["Sc", 0.2187, 0.058, 0.8049], ["N", 0.2111, 0.3358, 0.8576], ["Sc", 0.5205, 0.1478, 0.7858], ["N", 0.8157, 0.1592, 0.9565], ["O", 0.3375, 0.0364, 0.91], ["O", 0.7033, 0.8581, 0.771], ["O", 0.4807, 0.489, 0.959], ["Sc", 0.5076, 0.6806, 0.932], ["Sc", 0.1238, 0.4561, 0.8706], ["Sc", 0.5711, 0.6425, 0.7712], ["Be", 0.3328, 0.3417, 0.954], ["N", 0.4027, 0.0987, 0.8293], ["Sc", 0.8004, 0.2491, 0.8833], ["O", 0.1108, 0.1136, 0.9055], ["Sc", 0.8583, 0.3541, 0.6842], ["Sc", 0.6838, 0.9902, 0.7265], ["Sc", 0.7864, 0.4585, 0.8275], ["O", 0.0097, 0.5254, 0.6565], ["Sc", 0.901, 0.8346, 0.6873], ["Sc", 0.3147, 0.2765, 0.7526], ["O", 0.6757, 0.3181, 0.909], ["Sc", 0.6447, 0.493, 0.9356], ["O", 0.1467, 0.8187, 0.6488], ["O", 0.947, 0.6184, 0.8091], ["O", 0.0157, 0.3413, 0.7051], ["Be", 0.0144, 0.6854, 0.6634], ["Sc", 0.6253, 0.9223, 0.8727], ["O", 0.6714, 0.2955, 0.654], ["Sc", 0.3544, 0.8057, 0.7372], ["O", 0.021, 0.7411, 0.6959], ["O", 0.8265, 0.9957, 0.6981], ["Sc", 0.3181, 0.9883, 0.6645], ["N", 0.3677, 0.1875, 0.6538], ["O", 0.5638, 0.3998, 0.8384], ["O", 0.9908, 0.0044, 0.9599], ["O", 0.5937, 0.1091, 0.8686], ["O", 0.5552, 0.9363, 0.8277], ["O", 0.1736, 0.6059, 0.7147], ["Sc", 0.0157, 0.1424, 0.8564], ["Be", 0.5095, 0.0415, 0.8398], ["O", 0.5464, 0.7143, 0.8579], ["Sc", 0.1581, 0.973, 0.8825], ["N", 0.1549, 0.7814, 0.7476], ["Be", 0.6513, 0.1344, 0.6583], ["Sc", 0.0011, 0.1512, 0.7171], ["O", 0.7951, 0.6373, 0.85], ["Sc", 0.5044, 0.1733, 0.9378], ["N", 0.3248, 0.1018, 0.7647], ["Be", 0.537, 0.3167, 0.6645], ["O", 0.985, 0.9355, 0.728], ["O", 0.6989, 0.1693, 0.7083], ["N", 0.9202, 0.1608, 0.8184], ["Be", 0.3307, 0.6011, 0.7789], ["O", 0.522, 0.0114, 0.958], ["Be", 0.3797, 0.6723, 0.8845], ["N", 0.6726, 0.852, 0.9565], ["O", 0.0758, 0.0051, 0.8463], ["N", 0.4162, 0.5626, 0.803], ["O", 0.0096, 0.5066, 0.9618], ["O", 0.1878, 0.3509, 0.6543], ["Sc", 0.3586, 0.3848, 0.8253], ["O", 0.8285, 0.0705, 0.883], ["Be", 0.1823, 0.7251, 0.8768], ["O", 0.1161, 0.8001, 0.8614], ["O", 0.8097, 0.6474, 0.96], ["Sc", 0.3563, 0.8482, 0.9322], ["Be", 0.3601, 0.5099, 0.7323], ["Sc", 0.526, 0.6608, 0.6775], ["Be", 0.8121, 0.998, 0.6631], ["Sc", 0.7424, 0.0467, 0.7935], ["N", 0.5451, 0.4887, 0.6549], ["N", 0.2626, 0.6605, 0.8598], ["O", 0.4513, 0.3719, 0.8903], ["N", 0.016, 0.4402, 0.766], ["O", 0.4786, 0.4673, 0.7449], ["N", 0.355, 0.2031, 0.9586], ["Sc", 0.1851, 0.9662, 0.7333], ["Sc", 0.8317, 0.812, 0.9369], ["O", 0.9559, 0.9845, 0.6543], ["N", 0.896, 0.3794, 0.8501], ["N", 0.5025, 0.9964, 0.6539], ["N", 0.8802, 0.1412, 0.7544], ["O", 0.3387, 0.6824, 0.9587], ["Sc", 0.3215, 0.3151, 0.6787], ["Sc", 0.0471, 0.2784, 0.7819], ["Sc", 0.1723, 0.5026, 0.9365], ["O", 0.6775, 0.8438, 0.6535], ["O", 0.1662, 0.7078, 0.9121], ["O", 0.5244, 0.3199, 0.7001], ["Be", 0.32, 0.3955, 0.8873], ["Be", 0.0892, 0.6893, 0.7184], ["Sc", 0.9712, 0.7805, 0.8331], ["O", 0.0239, 0.8953, 0.794], ["O", 0.6155, 0.3019, 0.754], ["Be", 0.8554, 0.266, 0.8234], ["O", 0.7091, 0.655, 0.6973], ["N", 0.1772, 0.3304, 0.9566], ["O", 0.8005, 0.143, 0.6531], ["Be", 0.4743, 0.8516, 0.6689], ["O", 0.2247, 0.2445, 0.7954], ["O", 0.4106, 0.6555, 0.7491], ["Be", 0.0904, 0.7676, 0.9307], ["Sc", 0.1988, 0.524, 0.6757], ["Sc", 0.6711, 0.4863, 0.7282], ["O", 0.5377, 0.0064, 0.7557], ["Sc", 0.5183, 0.1574, 0.7214], ["Be", 0.1008, 0.4505, 0.7336], ["Sc", 0.8165, 0.3105, 0.7524], ["O", 0.8309, 0.4521, 0.7171], ["O", 0.1795, 0.8543, 0.9586], ["O", 0.2076, 0.3915, 0.7474], ["N", 0.9878, 0.3523, 0.9103], ["Be", 0.6756, 0.0023, 0.9531], ["Sc", 0.6174, 0.585, 0.8699], ["N", 0.6727, 0.6575, 0.9117], ["Sc", 0.1722, 0.0406, 0.9412], ["N", 0.7301, 0.239, 0.8001], ["O", 0.2093, 0.1843, 0.7145], ["O", 0.5139, 0.8406, 0.7029], ["N", 0.3711, 0.6888, 0.6558]]}, "structure_after_r2scan": {"lattice_angstrom": [[9.567, 5.524, 0.0], [-9.567, 5.524, 0.0], [0.0, 0.0, 45.796]], "sites_fractional": [["Ga", 0.0028, 0.5009, 0.6138], ["Ga", 0.163, 0.8269, 0.6091], ["Ga", 0.9969, 0.9965, 0.6146], ["Ga", 0.171, 0.333, 0.614], ["Ga", 0.3408, 0.6673, 0.6143], ["Ga", 0.3371, 0.1699, 0.6133], ["Ga", 0.5061, 0.4954, 0.6142], ["Ga", 0.6668, 0.8314, 0.6122], ["Ga", 0.4997, 0.9945, 0.6127], ["Ga", 0.668, 0.3268, 0.6124], ["Ga", 0.835, 0.6659, 0.6111], ["Ga", 0.8304, 0.1624, 0.6127], ["N", 0.1692, 0.6611, 0.5985], ["N", 0.3322, 0.9979, 0.5988], ["N", 0.1648, 0.1635, 0.6], ["N", 0.3383, 0.4978, 0.5994], ["N", 0.5021, 0.8315, 0.5977], ["N", 0.5051, 0.3312, 0.5979], ["N", 0.6686, 0.6657, 0.5986], ["N", 0.8341, 0.9994, 0.5986], ["N", 0.6664, 0.1625, 0.598], ["N", 0.8349, 0.4966, 0.5994], ["N", 0.9981, 0.8334, 0.5978], ["N", 0.0006, 0.332, 0.6008], ["Ga", 0.1675, 0.6651, 0.556], ["Ga", 0.334, 0.0008, 0.5561], ["Ga", 0.1661, 0.1661, 0.5569], ["Ga", 0.3345, 0.5, 0.5569], ["Ga", 0.5, 0.833, 0.5558], ["Ga", 0.5007, 0.3335, 0.5559], ["Ga", 0.6662, 0.6663, 0.5561], ["Ga", 0.8335, 0.9998, 0.5562], ["Ga", 0.6663, 0.1659, 0.5558], ["Ga", 0.8335, 0.4991, 0.5562], ["Ga", 0.9993, 0.8342, 0.5556], ["Ga", 0.0004, 0.3333, 0.5569], ["N", 0.0, 0.5, 0.542], ["N", 0.1667, 0.8333, 0.542], ["N", 0.0, 0.0, 0.542], ["N", 0.1667, 0.3333, 0.542], ["N", 0.3333, 0.6667, 0.542], ["N", 0.3333, 0.1667, 0.542], ["N", 0.5, 0.5, 0.542], ["N", 0.6667, 0.8333, 0.542], ["N", 0.5, 0.0, 0.542], ["N", 0.6667, 0.3333, 0.542], ["N", 0.8333, 0.6667, 0.542], ["N", 0.8333, 0.1667, 0.542], ["Ga", 0.0, 0.5, 0.4992], ["Ga", 0.1667, 0.8333, 0.4992], ["Ga", 0.0, 0.0, 0.4992], ["Ga", 0.1667, 0.3333, 0.4992], ["Ga", 0.3333, 0.6667, 0.4992], ["Ga", 0.3333, 0.1667, 0.4992], ["Ga", 0.5, 0.5, 0.4992], ["Ga", 0.6667, 0.8333, 0.4992], ["Ga", 0.5, 0.0, 0.4992], ["Ga", 0.6667, 0.3333, 0.4992], ["Ga", 0.8333, 0.6667, 0.4992], ["Ga", 0.8333, 0.1667, 0.4992], ["N", 0.1667, 0.6667, 0.4853], ["N", 0.3333, 1.0, 0.4853], ["N", 0.1667, 0.1667, 0.4853], ["N", 0.3333, 0.5, 0.4853], ["N", 0.5, 0.8333, 0.4853], ["N", 0.5, 0.3333, 0.4853], ["N", 0.6667, 0.6667, 0.4853], ["N", 0.8333, 1.0, 0.4853], ["N", 0.6667, 0.1667, 0.4853], ["N", 0.8333, 0.5, 0.4853], ["N", 0.0, 0.8333, 0.4853], ["N", 1.0, 0.3333, 0.4853], ["Ga", 0.1667, 0.6667, 0.4425], ["Ga", 0.3333, 1.0, 0.4425], ["Ga", 0.1667, 0.1667, 0.4425], ["Ga", 0.3333, 0.5, 0.4425], ["Ga", 0.5, 0.8333, 0.4425], ["Ga", 0.5, 0.3333, 0.4425], ["Ga", 0.6667, 0.6667, 0.4425], ["Ga", 0.8333, 1.0, 0.4425], ["Ga", 0.6667, 0.1667, 0.4425], ["Ga", 0.8333, 0.5, 0.4425], ["Ga", 0.0, 0.8333, 0.4425], ["Ga", 1.0, 0.3333, 0.4425], ["N", 0.0, 0.5, 0.4286], ["N", 0.1667, 0.8333, 0.4286], ["N", 0.0, 0.0, 0.4286], ["N", 0.1667, 0.3333, 0.4286], ["N", 0.3333, 0.6667, 0.4286], ["N", 0.3333, 0.1667, 0.4286], ["N", 0.5, 0.5, 0.4286], ["N", 0.6667, 0.8333, 0.4286], ["N", 0.5, 0.0, 0.4286], ["N", 0.6667, 0.3333, 0.4286], ["N", 0.8333, 0.6667, 0.4286], ["N", 0.8333, 0.1667, 0.4286], ["Ga", 0.0, 0.5, 0.3858], ["Ga", 0.1667, 0.8333, 0.3858], ["Ga", 0.0, 0.0, 0.3858], ["Ga", 0.1667, 0.3333, 0.3858], ["Ga", 0.3333, 0.6667, 0.3858], ["Ga", 0.3333, 0.1667, 0.3858], ["Ga", 0.5, 0.5, 0.3858], ["Ga", 0.6667, 0.8333, 0.3858], ["Ga", 0.5, 0.0, 0.3858], ["Ga", 0.6667, 0.3333, 0.3858], ["Ga", 0.8333, 0.6667, 0.3858], ["Ga", 0.8333, 0.1667, 0.3858], ["N", 0.1667, 0.6667, 0.3718], ["N", 0.3333, 1.0, 0.3718], ["N", 0.1667, 0.1667, 0.3718], ["N", 0.3333, 0.5, 0.3718], ["N", 0.5, 0.8333, 0.3718], ["N", 0.5, 0.3333, 0.3718], ["N", 0.6667, 0.6667, 0.3718], ["N", 0.8333, 1.0, 0.3718], ["N", 0.6667, 0.1667, 0.3718], ["N", 0.8333, 0.5, 0.3718], ["N", 0.0, 0.8333, 0.3718], ["N", 1.0, 0.3333, 0.3718], ["H", 0.3333, 1.0, 0.3496], ["H", 0.1667, 0.1667, 0.3496], ["H", 0.3333, 0.5, 0.3496], ["H", 0.5, 0.8333, 0.3496], ["H", 0.6667, 0.6667, 0.3496], ["H", 0.6667, 0.1667, 0.3496], ["H", 0.8333, 0.5, 0.3496], ["H", 0.0, 0.8333, 0.3496], ["H", 1.0, 0.3333, 0.3496], ["Ga", 0.0022, 0.5038, 0.0015], ["Ga", 0.1662, 0.836, 0.9991], ["Ga", 0.996, 0.0031, 0.0007], ["Ga", 0.1623, 0.3324, 0.9979], ["Ga", 0.3346, 0.6711, 0.9996], ["Ga", 0.3357, 0.1739, 0.9998], ["Ga", 0.4978, 0.5032, 0.0006], ["Ga", 0.6683, 0.8365, 0.9975], ["Ga", 0.501, 0.0026, 0.0008], ["Ga", 0.6646, 0.3362, 0.0026], ["Ga", 0.8292, 0.6633, 0.9997], ["Ga", 0.8319, 0.1678, 0.9983], ["N", 0.1689, 0.6724, 0.0138], ["N", 0.3335, 0.0032, 0.0131], ["N", 0.1656, 0.1676, 0.0141], ["N", 0.3303, 0.5022, 0.0135], ["N", 0.5008, 0.8361, 0.0136], ["N", 0.4997, 0.3389, 0.0152], ["N", 0.6652, 0.6689, 0.0135], ["N", 0.8313, 0.0024, 0.0143], ["N", 0.6657, 0.1686, 0.0144], ["N", 0.8341, 0.502, 0.0147], ["N", 0.9977, 0.8333, 0.0127], ["N", 0.9984, 0.3337, 0.0138], ["Ga", 0.1675, 0.6678, 0.0566], ["Ga", 0.3335, 0.0006, 0.0563], ["Ga", 0.1665, 0.1672, 0.0564], ["Ga", 0.3323, 0.4999, 0.0562], ["Ga", 0.5006, 0.8335, 0.0563], ["Ga", 0.4996, 0.3341, 0.0573], ["Ga", 0.6664, 0.6674, 0.0563], ["Ga", 0.8327, 0.0003, 0.0565], ["Ga", 0.6672, 0.1666, 0.0568], ["Ga", 0.8337, 0.5007, 0.0571], ["Ga", 0.9997, 0.8334, 0.0561], ["Ga", 0.9998, 0.3324, 0.0563], ["N", 0.0, 0.5, 0.0707], ["N", 0.1667, 0.8333, 0.0707], ["N", 0.0, 0.0, 0.0707], ["N", 0.1667, 0.3333, 0.0707], ["N", 0.3333, 0.6667, 0.0707], ["N", 0.3333, 0.1667, 0.0707], ["N", 0.5, 0.5, 0.0707], ["N", 0.6667, 0.8333, 0.0707], ["N", 0.5, 0.0, 0.0707], ["N", 0.6667, 0.3333, 0.0707], ["N", 0.8333, 0.6667, 0.0707], ["N", 0.8333, 0.1667, 0.0707], ["Ga", 0.0, 0.5, 0.1134], ["Ga", 0.1667, 0.8333, 0.1134], ["Ga", 0.0, 0.0, 0.1134], ["Ga", 0.1667, 0.3333, 0.1134], ["Ga", 0.3333, 0.6667, 0.1134], ["Ga", 0.3333, 0.1667, 0.1134], ["Ga", 0.5, 0.5, 0.1134], ["Ga", 0.6667, 0.8333, 0.1134], ["Ga", 0.5, 0.0, 0.1134], ["Ga", 0.6667, 0.3333, 0.1134], ["Ga", 0.8333, 0.6667, 0.1134], ["Ga", 0.8333, 0.1667, 0.1134], ["N", 0.1667, 0.6667, 0.1274], ["N", 0.3333, 1.0, 0.1274], ["N", 0.1667, 0.1667, 0.1274], ["N", 0.3333, 0.5, 0.1274], ["N", 0.5, 0.8333, 0.1274], ["N", 0.5, 0.3333, 0.1274], ["N", 0.6667, 0.6667, 0.1274], ["N", 0.8333, 1.0, 0.1274], ["N", 0.6667, 0.1667, 0.1274], ["N", 0.8333, 0.5, 0.1274], ["N", 0.0, 0.8333, 0.1274], ["N", 1.0, 0.3333, 0.1274], ["Ga", 0.1667, 0.6667, 0.1701], ["Ga", 0.3333, 1.0, 0.1701], ["Ga", 0.1667, 0.1667, 0.1701], ["Ga", 0.3333, 0.5, 0.1701], ["Ga", 0.5, 0.8333, 0.1701], ["Ga", 0.5, 0.3333, 0.1701], ["Ga", 0.6667, 0.6667, 0.1701], ["Ga", 0.8333, 1.0, 0.1701], ["Ga", 0.6667, 0.1667, 0.1701], ["Ga", 0.8333, 0.5, 0.1701], ["Ga", 0.0, 0.8333, 0.1701], ["Ga", 1.0, 0.3333, 0.1701], ["N", 0.0, 0.5, 0.1841], ["N", 0.1667, 0.8333, 0.1841], ["N", 0.0, 0.0, 0.1841], ["N", 0.1667, 0.3333, 0.1841], ["N", 0.3333, 0.6667, 0.1841], ["N", 0.3333, 0.1667, 0.1841], ["N", 0.5, 0.5, 0.1841], ["N", 0.6667, 0.8333, 0.1841], ["N", 0.5, 0.0, 0.1841], ["N", 0.6667, 0.3333, 0.1841], ["N", 0.8333, 0.6667, 0.1841], ["N", 0.8333, 0.1667, 0.1841], ["Ga", 0.0, 0.5, 0.2268], ["Ga", 0.1667, 0.8333, 0.2268], ["Ga", 0.0, 0.0, 0.2268], ["Ga", 0.1667, 0.3333, 0.2268], ["Ga", 0.3333, 0.6667, 0.2268], ["Ga", 0.3333, 0.1667, 0.2268], ["Ga", 0.5, 0.5, 0.2268], ["Ga", 0.6667, 0.8333, 0.2268], ["Ga", 0.5, 0.0, 0.2268], ["Ga", 0.6667, 0.3333, 0.2268], ["Ga", 0.8333, 0.6667, 0.2268], ["Ga", 0.8333, 0.1667, 0.2268], ["N", 0.1667, 0.6667, 0.2408], ["N", 0.3333, 1.0, 0.2408], ["N", 0.1667, 0.1667, 0.2408], ["N", 0.3333, 0.5, 0.2408], ["N", 0.5, 0.8333, 0.2408], ["N", 0.5, 0.3333, 0.2408], ["N", 0.6667, 0.6667, 0.2408], ["N", 0.8333, 1.0, 0.2408], ["N", 0.6667, 0.1667, 0.2408], ["N", 0.8333, 0.5, 0.2408], ["N", 0.0, 0.8333, 0.2408], ["N", 1.0, 0.3333, 0.2408], ["H", 0.3333, 1.0, 0.2631], ["H", 0.1667, 0.1667, 0.2631], ["H", 0.3333, 0.5, 0.2631], ["H", 0.5, 0.8333, 0.2631], ["H", 0.6667, 0.6667, 0.2631], ["H", 0.6667, 0.1667, 0.2631], ["H", 0.8333, 0.5, 0.2631], ["H", 0.0, 0.8333, 0.2631], ["H", 1.0, 0.3333, 0.2631], ["O", 0.6608, 0.3401, 0.962], ["Sc", 0.8425, 0.3525, 0.9422], ["O", 0.7524, 0.634, 0.7607], ["Sc", 0.4943, 0.2343, 0.8699], ["Sc", 0.0844, 0.6351, 0.7815], ["O", 0.0236, 0.8463, 0.9157], ["O", 0.2864, 0.6903, 0.786], ["O", 0.3564, 0.5044, 0.6993], ["N", 0.4788, 0.8237, 0.9042], ["N", 0.3154, 0.5278, 0.9034], ["Sc", 0.9942, 0.1816, 0.932], ["Be", 0.7013, 0.5807, 0.6663], ["O", 0.851, 0.6599, 0.6523], ["O", 0.3327, 0.9807, 0.7082], ["Sc", 0.3989, 0.7156, 0.8247], ["Sc", 0.8793, 0.8366, 0.7648], ["Sc", 0.2146, 0.0563, 0.8054], ["N", 0.212, 0.3307, 0.8587], ["Sc", 0.5191, 0.1463, 0.7864], ["N", 0.8128, 0.1596, 0.9563], ["O", 0.3384, 0.0453, 0.9082], ["O", 0.714, 0.8474, 0.7807], ["O", 0.4757, 0.4891, 0.9586], ["Sc", 0.5044, 0.6821, 0.9317], ["Sc", 0.1256, 0.4555, 0.8705], ["Sc", 0.5754, 0.6379, 0.7741], ["Be", 0.3293, 0.341, 0.9536], ["N", 0.3958, 0.1014, 0.8303], ["Sc", 0.797, 0.2461, 0.8833], ["O", 0.1017, 0.1089, 0.9047], ["Sc", 0.8574, 0.3508, 0.6836], ["Sc", 0.6674, 0.9891, 0.723], ["Sc", 0.7807, 0.4525, 0.8287], ["O", 0.0079, 0.5211, 0.6567], ["Sc", 0.8972, 0.8278, 0.6874], ["Sc", 0.312, 0.2814, 0.7541], ["O", 0.6693, 0.3125, 0.9081], ["Sc", 0.6318, 0.4875, 0.9335], ["O", 0.1419, 0.8141, 0.6491], ["O", 0.9396, 0.6106, 0.81], ["O", 0.0159, 0.3392, 0.7067], ["Be", 0.0111, 0.6798, 0.6638], ["Sc", 0.6175, 0.9237, 0.8716], ["O", 0.6687, 0.2964, 0.6544], ["Sc", 0.3499, 0.7951, 0.7403], ["O", 0.0148, 0.7309, 0.6964], ["O", 0.816, 0.9854, 0.698], ["Sc", 0.3128, 0.9859, 0.6648], ["N", 0.3636, 0.1858, 0.6542], ["O", 0.5568, 0.3976, 0.8414], ["O", 0.9899, 0.0047, 0.9596], ["O", 0.5887, 0.1067, 0.8683], ["O", 0.5418, 0.9349, 0.8265], ["O", 0.1748, 0.6055, 0.7159], ["Sc", 0.0107, 0.1393, 0.8567], ["Be", 0.4995, 0.0401, 0.84], ["O", 0.5327, 0.7117, 0.8582], ["Sc", 0.1547, 0.9724, 0.8814], ["N", 0.1522, 0.7777, 0.7485], ["Be", 0.6448, 0.1257, 0.6641], ["Sc", 0.9886, 0.1411, 0.7171], ["O", 0.7881, 0.639, 0.8496], ["Sc", 0.5014, 0.1726, 0.9381], ["N", 0.3272, 0.1063, 0.7648], ["Be", 0.5335, 0.3148, 0.6646], ["O", 0.9808, 0.9318, 0.7279], ["O", 0.6722, 0.1518, 0.7014], ["N", 0.9161, 0.1597, 0.8181], ["Be", 0.3221, 0.5723, 0.7755], ["O", 0.5186, 0.0109, 0.9579], ["Be", 0.3837, 0.6729, 0.882], ["N", 0.6714, 0.8524, 0.9562], ["O", 0.0663, 0.0, 0.8455], ["N", 0.411, 0.5487, 0.8033], ["O", 0.0073, 0.5074, 0.9613], ["O", 0.1871, 0.3501, 0.6546], ["Sc", 0.3548, 0.3726, 0.8258], ["O", 0.8219, 0.0678, 0.8821], ["Be", 0.1812, 0.7239, 0.8757], ["O", 0.1162, 0.8, 0.8604], ["O", 0.8034, 0.6444, 0.9592], ["Sc", 0.3541, 0.8483, 0.9317], ["Be", 0.3779, 0.5218, 0.7327], ["Sc", 0.525, 0.659, 0.6769], ["Be", 0.808, 0.9919, 0.6628], ["Sc", 0.7372, 0.039, 0.7935], ["N", 0.5413, 0.4869, 0.6548], ["N", 0.2593, 0.6581, 0.8578], ["O", 0.454, 0.3747, 0.895], ["N", 0.0103, 0.4371, 0.7665], ["O", 0.4819, 0.4653, 0.7453], ["N", 0.3504, 0.2014, 0.9584], ["Sc", 0.1801, 0.9623, 0.7355], ["Sc", 0.8289, 0.809, 0.9363], ["O", 0.9534, 0.9807, 0.6547], ["N", 0.8953, 0.3759, 0.8503], ["N", 0.4958, 0.9909, 0.6542], ["N", 0.8692, 0.1367, 0.7542], ["O", 0.3366, 0.6828, 0.9583], ["Sc", 0.3193, 0.3146, 0.6797], ["Sc", 0.0417, 0.276, 0.783], ["Sc", 0.1701, 0.503, 0.9358], ["O", 0.6758, 0.8383, 0.653], ["O", 0.1653, 0.7081, 0.9109], ["O", 0.516, 0.3182, 0.7001], ["Be", 0.3207, 0.3952, 0.8888], ["Be", 0.089, 0.6873, 0.719], ["Sc", 0.9672, 0.7765, 0.8328], ["O", 0.0319, 0.8874, 0.7928], ["O", 0.612, 0.2982, 0.7541], ["Be", 0.8505, 0.2634, 0.8235], ["O", 0.7057, 0.6494, 0.697], ["N", 0.1745, 0.3304, 0.9563], ["O", 0.7977, 0.1376, 0.6537], ["Be", 0.4611, 0.8436, 0.6688], ["O", 0.2129, 0.2385, 0.7952], ["O", 0.4389, 0.6677, 0.7493], ["Be", 0.0884, 0.766, 0.9299], ["Sc", 0.1977, 0.5212, 0.6766], ["Sc", 0.6689, 0.4835, 0.7283], ["O", 0.5377, 0.0043, 0.7553], ["Sc", 0.5056, 0.1564, 0.7219], ["Be", 0.1029, 0.4549, 0.7348], ["Sc", 0.813, 0.3097, 0.7544], ["O", 0.8219, 0.4372, 0.7168], ["O", 0.178, 0.8544, 0.9578], ["O", 0.2288, 0.4296, 0.7522], ["N", 0.9848, 0.351, 0.9103], ["Be", 0.6738, 0.002, 0.953], ["Sc", 0.6101, 0.5848, 0.8691], ["N", 0.6687, 0.6594, 0.911], ["Sc", 0.1685, 0.0387, 0.9401], ["N", 0.7262, 0.2414, 0.8008], ["O", 0.2004, 0.1966, 0.7172], ["O", 0.5016, 0.8335, 0.7023], ["N", 0.3658, 0.6826, 0.6553]]}, "definitions": "The barrier for holes is the channel's valence edge less the insulator's, and that for electrons is the insulator's conduction edge less the channel's. By our own rule, the glass's valence edge passes over one filled level for every 20 anions, which in oxides usually puts it 0.2 to 0.7 eV under the highest, and with nitrogen can put it further. Its conduction edge passes over up to as many empty levels that are spread over fewer than ten atoms.", "run_times": ["r²SCAN and HSE06 on the channel's crystal (4 atoms): 11 s on 16 vCPUs (Intel Xeon).", "melt, quench and vibrations of the glass with PET-MAD, 6 runs (124 atoms): 1,016 to 3,190 s each on 4 vCPUs (AMD EPYC, Intel Xeon).", "r²SCAN relaxation of the glass in the DFT code, 6 runs (124 atoms): 239 to 608 s each on 16 vCPUs (Intel Xeon).", "levels of the glass in the DFT code, once with HSE06 and twice with dielectric-dependent PBE0, 6 runs (124 atoms): 340 to 691 s each on 16 vCPUs (Intel Xeon).", "melt and quench of the insulator on the channel with PET-MAD, 10 runs (304 atoms): 1,452 to 1,900 s each on 16 vCPUs (AMD EPYC).", "r²SCAN relaxation of the stack in the DFT code, 10 runs (394 atoms): 352 to 1,134 s each on 16 vCPUs (Intel Xeon)."]}